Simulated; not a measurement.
{"formula": "Cr3Si", "space_group": "Pm-3n", "property": "vacancy", "of": {"defect": "Cr vacancy", "charge": 0}, "method": {"name": "r²SCAN supercell, relaxed in a fixed cell", "program": "dft", "known_error": "In 25 pure metals the vacancy's energy was 0.3 eV from the measured one on average and up to 1.1 eV off; no alloy or metallic compound was checked, and of magnetic compounds only two oxides, whose O vacancies were 0.3 and 0.9 eV too high."}, "notes": ["It is in an antiferromagnetic supercell of 72 atoms that repeats every 10.1 Å.", "In the compound the chemical potential of Cr is at most its element's, and wherever it is lower, the vacancy costs less by as much.", "The remaining notes are on the crystal's structure and ground state.", "r²SCAN can give a metal moments that are too large, or that the real one lacks, and can choose the wrong order."], "caution": "The crystal's structure or ground state is in some doubt; see the notes after the results.", "values": {"formation_energy_with_its_atom_put_in_its_element_eV": 1.91, "the_same_with_no_atom_moved_eV": 2.1, "element_as": "antiferromagnetic bcc Cr (space group Im-3m)", "change_of_net_moment_muB": 2.0}, "structure": {"cell": {"a": 4.509}, "sites": [["Cr", "6c", 0.25, 0, 0.5], ["Si", "2a", 0, 0, 0]], "relaxed_in": "r²SCAN", "starting_structure": "a measured one from the Crystallography Open Database"}, "ground_state": {"method": "r²SCAN", "program": "dft", "energy_above_hull_meV_per_atom": 0, "magnetic_order": "antiferromagnetic"}, "notes_on_the_results": {"notes": ["Relaxing moves the nearest atoms: 2 Cr by 0.12 Å inwards on average; 4 Si by 0.02 Å inwards on average.", "A learned potential (PET-OMat) gave DFT its first guess, and found no other low minimum by pushing the atoms around this vacancy.", "The remaining notes are on the crystal's structure and ground state.", "Learned potentials relaxed some other structures of this formula and put them higher, and DFT didn't calculate them, so one may still be lower.", "In its magnetic order, a distortion strains the crystal by up to 0.4%, which is averaged out in the structure that is given."]}, "run_times": {"this_property": ["The learned potential PET-OMat, relaxations of a supercell with a vacancy (71 atoms, 1 defect position): 19 s on 16 vCPUs (Intel Xeon).", "r²SCAN relaxation in a fixed cell, 2 runs (3×3×3 k-mesh, spin-polarised, 4 steps): 43 min (71 atoms) and 55 min (72 atoms) on 16 vCPUs (AMD EPYC).", "r²SCAN single point, 3 runs (spin-polarised): from 31 s (8 atoms, 243 k-points) to 20 min (71 atoms, 3×3×3 k-mesh) on 16 vCPUs (AMD EPYC), summing to 21 min.", "r²SCAN single point (71 atoms, 162 k-points, spin-polarised): 1.9 h on 32 vCPUs (Intel Xeon).", "Together these used 91 vCPU-hours.", "Its runs, timed or not, include those on the perfect crystal, but not any shared ones behind its element's energy."]}}